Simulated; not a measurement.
{"formula": "LaNi2BiAs", "space_group": "P4/nmm", "property": "electric field gradients and quadrupole couplings", "method": {"name": "r²SCAN", "program": "our DFT code", "known_error": "In our tests on 74 crystals, 83 quadrupole couplings of various elements lay typically 10% from the measured ones, and within 25% four times in five, though small ones can be far off."}, "notes": ["The gradients are for atoms at rest. Vzz is the tensor's principal value of largest size. A coupling is the size of eQVzz/h, for the isotope's tabulated quadrupole moment Q (Stone, IAEA, INDC(NDS)-0833, 2021, and for Bi arXiv:2503.19488). A site's number counts its element's sites in the structure's order. The gradients are calculated with harder PAW data than usual, which can change the gradients at elements other than Bi by about a tenth.", "Spin–orbit coupling is left out, which can move the gradients at and beside Bi. In our tests it moved some heavy elements' by next to nothing, and Bi's in Bi₂Se₃ by over half."], "caution": "Some of these results are doubtful; see the notes after them.", "values": {"sites": {"La": {"Vzz_1e21_V_per_m2": -4.11, "asymmetry": 0.0, "isotope": "139La", "quadrupole_coupling_size_MHz": 20.5, "highest_NQR_line_MHz": 4.39}, "Ni1": {"Vzz_1e21_V_per_m2": 0.42, "asymmetry": 0.0, "isotope": "61Ni", "quadrupole_coupling_size_MHz": 1.64, "highest_NQR_line_MHz": 0.818}, "Ni2": {"Vzz_1e21_V_per_m2": -0.6, "asymmetry": 0.0, "isotope": "61Ni", "quadrupole_coupling_size_MHz": 2.36, "highest_NQR_line_MHz": 1.18}, "Bi": {"Vzz_1e21_V_per_m2": 10.2, "asymmetry": 0.0, "Vzz_axis": "along c (towards a neighbouring Ni)", "isotope": "209Bi", "quadrupole_coupling_size_MHz": 105, "highest_NQR_line_MHz": 17.4}, "As": {"Vzz_1e21_V_per_m2": -8.75, "asymmetry": 0.0, "isotope": "75As", "quadrupole_coupling_size_MHz": 65.8, "highest_NQR_line_MHz": 32.9}}}, "structure": {"origin_choice": 2, "cell": {"a": 4.464, "c": 9.814}, "sites": [["La", "2c", 0.25, 0.25, 0.2664], ["Ni", "2a", 0.75, 0.25, 0], ["Ni", "2c", 0.25, 0.25, 0.5925], ["Bi", "2c", 0.25, 0.25, 0.8641], ["As", "2b", 0.75, 0.25, 0.5]], "relaxed_in": "r²SCAN", "starting_structure": "a calculated one, made by putting other elements into a structure from the Materials Project or the Crystallography Open Database and relaxing it with the learned potential PET-OMat"}, "ground_state": {"method": "r²SCAN", "program": "our DFT code", "energy_above_hull_meV_per_atom": 62, "magnetic_order": "none"}, "notes_on_the_results": {"notes": ["By Löwdin's projections, Bi's p orbital along the axis of Vzz holds 1.23 electrons, and the two across it 1.25 each on average. These counts move charge from anions to cations, so they compare only between sites with like neighbours, and to about 0.03 electron. In our tests an imbalance of under 0.2 electron followed the gradient poorly.", "The gradient at Ni1 and Ni2 is less sure than the known error says. In our repeats of gradients over 0.3 × 10²¹ V/m² that passed our other checks, our DFT code's and VASP's sizes differed by over a quarter at 17 of 48 sites of Ni and 12 of 44 of Ir, against 4% of all others.", "At La, Ni1, Ni2 and As, a coarser mesh of k-points may change the gradient by up to a quarter, or by 0.04 × 10²¹ V/m² where it is small."]}, "run_times": {"this_property": ["Our DFT code, r²SCAN single point with electric field gradients (10 atoms, 1,944 k-points, 800 eV cutoff): 74 s on 16 vCPUs (AMD EPYC).", "Our DFT code, r²SCAN single point with electric field gradients (10 atoms, 968 k-points, 800 eV cutoff): 1.7 min on 4 vCPUs (AMD EPYC).", "Our DFT code, r²SCAN single point (10 atoms, 486 k-points): 35 s on 4 vCPUs (AMD EPYC).", "Together these used 29 vCPU-minutes."]}}